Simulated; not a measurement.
{"formula": "Y6PtSb2", "space_group": "P-62m", "property": "orbital make-up of the electronic states", "method": {"name": "r²SCAN+rVV10, with Löwdin's projections of the states", "program": "our DFT code", "known_error": "In our tests on 61 crystals, our DFT code and VASP agreed within 0.05 eV on a centre and 1 point on a share nine times in ten, but another choice of orbitals often changes a share by 10 to 60% of itself, and typically moves a centre by 0.1 eV, or by 0.3 for an early metal's d and 0.7 for a metal's p."}, "notes": ["Our DFT code projects the states on free atoms' orbitals, made orthogonal by Löwdin's method, and our own script averages over energy, so counts and shares are approximate.", "A shell's centre is the mean energy of the middle 80% of its filled states, over all its element's atoms, and its marks are the means around their 10% and 90% points. Its count includes its share of the bonds, so a formally empty shell has one too.", "Energies are from the Fermi level, and states are counted down to −12 eV, or −17 for Y 4d, Sb 5s and Sb 5p. A shell may have gaps between its marks, so its centre is a mean and needn't be a level. Weight in a distant band can pull a mark far out, and the centre too.", "Densities of states are of both spins, and are converged to about 5%, except beside narrow peaks and in dips. Those at the Fermi level are averaged over about 0.1 eV, so beside a steep edge they take in its tail.", "The rest of the states lies in shells that aren't named, such as most elements' outer s, or in no orbital, as between the atoms. Most metals' empty p shells aren't projected on, so their neighbours' counts and shares take in part of that weight.", "The d shell of Y is wide enough to take in part of the neighbours' states, so its weight in the filled states and at the Fermi level can be too high.", "These states are calculated without spin–orbit coupling, which would split Pt 5d and Sb 5p.", "The remaining notes are on the crystal's structure and ground state.", "r²SCAN+rVV10 can give a metal moments that are too large, or that the real one lacks, and can choose the wrong order."], "structure": {"cell": {"a": 8.286, "c": 4.128}, "sites": [["Y", "3f", 0.4034, 0, 0], ["Y", "3g", 0.7568, 0, 0.5], ["Pt", "1a", 0, 0, 0], ["Sb", "2d", "1/3", "2/3", 0.5]], "relaxed_in": "r²SCAN+rVV10", "starting_structure": "a calculated one from the Alexandria database"}, "values": {"filled_shells": {"Y 4d": {"electrons_per_atom": 2.1, "centre_eV": -1.96, "lower_mark_eV": -5.0, "upper_mark_eV": -0.3}, "Pt 5d": {"electrons_per_atom": 8.9, "centre_eV": -3.66, "lower_mark_eV": -4.1, "upper_mark_eV": -3.2}, "Sb 5s": {"electrons_per_atom": 1.5, "centre_eV": -9.93, "lower_mark_eV": -10.3, "upper_mark_eV": -8.7}, "Sb 5p": {"electrons_per_atom": 3.8, "centre_eV": -3.21, "lower_mark_eV": -4.4, "upper_mark_eV": -1.6}}, "states_at_the_fermi_level_per_eV_per_atom": 0.58, "mean_states_per_eV_per_atom_in_ranges_from_the_fermi_level": {"−1.5 to 0 eV": 0.69, "−0.3 to 0 eV": 0.52, "0 to 0.3 eV": 0.83, "0 to 1.5 eV": 0.84}, "shares_at_the_fermi_level_percent": {"Y 4d": 82, "Sb 5p": 3, "Pt 5d": 3, "the rest": 12}, "states_at_the_fermi_level_per_eV_per_atom_of_its_element": {"Y 4d": 0.7, "Pt 5d": 0.14, "Sb 5s": 0.01, "Sb 5p": 0.084}}, "ground_state": {"method": "r²SCAN+rVV10", "program": "our DFT code", "energy_above_hull_meV_per_atom": 12, "magnetic_order": "ferromagnetic"}, "notes_on_the_results": {"notes": ["Within 1.5 eV of the Fermi level the density of states, per eV and atom and averaged over about 0.1 eV, is highest (1.09) at +0.30 eV. Within 1.5 eV of the Fermi level it is lowest (0.40) at −0.30 eV."]}, "run_times": {"this_property": ["Our DFT code, r²SCAN+rVV10 single point with density of states (9 atoms, 225 k-points, 1,296-point k-mesh for the density of states, spin-polarised): 78 s on 16 vCPUs (AMD EPYC)."]}}